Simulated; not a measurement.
{"formula": "Zr32C31", "space_group": "Pm-3m", "property": "Bader charges", "method": {"name": "r²SCAN, with Bader's analysis of an all-electron density by linearised augmented plane waves (LAPW), on the structure that was relaxed by PAW", "program": "The DFT code, after a first analysis in the DFT code", "known_error": "LAPW is used since a first analysis by PAW showed a very flat density between the atoms. There a small change of the density can create, remove or multiply the electrons outside the atoms, and the DFT code warns that even a small error or strain can change an atom's charge by over 1 e. We give no figure for LAPW's own error, and these values are for one functional, one volume and one k-mesh, and for its default basis. A larger basis can still change or remove a faint maximum."}, "notes": ["Sites are numbered by element in the order of the structure's list, and are given only where an element's atoms differ by 0.05 e or more.", "A Bader charge is not an oxidation state: in a salt it's usually smaller, and in an alloy it also counts how the atoms share the space.", "Our own script averages the atoms' charges, and gives any maximum of the density on a bond between two like atoms of a non-metal or metalloid to those atoms.", "Electrons between the atoms, as in an electride, count as an atom's unless the density has a maximum there."], "values": {"mean_charges_e": {"Zr": 1.96, "C": -2.02}, "charges_of_unlike_sites_e": {"Zr1": 2.0, "Zr2": 1.81, "Zr3": 2.0, "Zr4": 1.99}, "mean_basin_volumes_Å3": {"Zr": 11.9, "C": 14.7}, "electrons_outside_the_atoms_per_formula_unit": 0.11}, "structure": {"cell": {"a": 9.426}, "sites": [["Zr", "6e", 0.2496, 0, 0], ["Zr", "6f", 0.2404, 0.5, 0.5], ["Zr", "8g", 0.2503, 0.2503, 0.2503], ["Zr", "12h", 0.2482, 0.5, 0], ["C", "1a", 0, 0, 0], ["C", "3c", 0, 0.5, 0.5], ["C", "3d", 0.5, 0, 0], ["C", "12i", 0, 0.25, 0.25], ["C", "12j", 0.5, 0.251, 0.251]], "relaxed_in": "r²SCAN", "starting_structure": "a calculated one from the Open Quantum Materials Database"}, "ground_state": {"method": "r²SCAN", "program": "dft", "energy_above_hull_meV_per_atom": 0, "magnetic_order": "none"}, "notes_on_the_results": {"notes": ["The density has maxima away from the nuclei, whose 0.11 electrons per formula unit belong to no atom.", "The cell's one such maximum is faint: on the way to a nearby nucleus the density falls by only 0.32%. The charges of a formula unit's atoms add up to the electrons outside the atoms, and so depend on it too.", "No other run in this record confirms LAPW's figures."]}, "run_times": {"this_property": ["r²SCAN single point with Bader charges (63 atoms, 256 k-points): 45 s on 16 vCPUs (AMD EPYC).", "r²SCAN all-electron LAPW single point with Bader charges (63 atoms, 256 k-points): 4.2 min on 16 vCPUs (Intel Xeon).", "Together these used 79 vCPU-minutes."]}}